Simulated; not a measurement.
{"subject": "Diffusion of one Hf adatom at a B step (with a triangular microfacet) of Ni(111)", "series": ["Adatoms at a B step (with a triangular microfacet) of Ni(111), in which the adatom changes", "Hf adatoms at a B step (with a triangular microfacet) of metals' close-packed faces, in which the substrate's metal changes"], "substrate": "The cell has Ni₉₆ and one adatom, in 10.05 × 11.79 Å at 90°, and is 24.6 Å high. It was cut from the fcc crystal (a = 3.554 Å in RPBE), with close-packed rows along x, and its lowest 48 atoms are held. The slab is the vicinal (3 3 2) face, whose straight steps have no kinks and lie only five or six rows apart. In RPBE the slab's moments of over 0.3 μB are all parallel. The clean slab was relaxed in each semilocal method, also from one random shake, which found nothing lower by over 0.02 eV. No other reconstruction was tried, whatever the real face does.", "method": {"RPBE": "Plane-wave PAW in the DFT code, with a cutoff of 420 eV (the middle of a smooth one), 3 × 3 k-points centred on Γ, Gaussian smearing of 0.15 eV extrapolated to zero, and a dipole correction. Spin is collinear, with a free moment. Each site and saddle is converged to 0.03 eV/Å on DFT's own forces, and each saddle's DFT curvature along its path is negative or nearly zero, unless a doubt says otherwise. Forces had an SCF tolerance of 1e-6 eV an atom, which is looser than the default. Each energy had the default, and the program's search for lower electronic states. In a magnetic slab that search keeps the order of the slab's moments.", "r²SCAN+rVV10": "Converged in the same way at its own lattice constant (-2.5%), with a cutoff of 510 eV. Its points began at RPBE's, and it had no search of its own for other sites or paths.", "search": "The learned potential PET-OMat-S v1.0.0, corrected to this case's 30 RPBE points, proposed the structures. From 17 unlike places it found 5 sites and traced 5 paths between sites, and 1 exchange with one surface atom, of which DFT followed the lowest if it came within about 0.6 eV of the hops. Every energy here is DFT's, but which sites a saddle joins, and the stability of each point in other directions, rest on that corrected potential.", "left_out": "The energies have no zero-point or thermal part, and no spin–orbit coupling. The cell is neutral, and the surface has no defects but those named."}, "known_errors": ["Against 5 measured barriers along steps, r²SCAN+rVV10's median error is 35% (0.27 eV), and against 10 measured Ehrlich–Schwoebel barriers it is 0.15 eV (120% of their mean size), with 0.68 eV the worst. PBEsol's are 39% and 136%, and RPBE's 30% and 98%. Always guessing the median measured value would err by 18% and 0.05 eV (44%), so both miss our marks. It was noticed afterwards that one measured descent probably counts from a trap at the step's brink. Counted so, r²SCAN+rVV10's median error falls to 0.10 eV (85%), which still misses. Real steps have kinks, at which descent can be easier. On flat faces, mostly of metals, r²SCAN+rVV10's barriers have a median error of 26% against 87 measurements, which misses our mark of 20%.", "Against 26 measured adsorption energies of metal atoms, nearly all on metals, r²SCAN+rVV10's median error is 26% (0.53 eV; always guessing the measured median gives 15%), and it binds too strongly in 21. That misses our mark of 10%.", "A harder search from other starts, begun on another potential, was made for 7 random cases of this sort (1 slower one had not ended, and may do worse). It changed none of 27 barriers by over 0.03 eV, and 1 more had a value in only one of the searches. Rearranged structures are only met by chance, and it met one over 0.1 eV below the usual search's lowest in none of those cases.", "In 4 random cases at steps, one more layer with a finer k-mesh and more vacuum changed barriers by a mean of 0.02 eV (4% of their mean size) and at most 0.05 eV, and adsorption energies by a mean of 0.01 eV (1% or less of their mean size) and at most 0.01 eV. It changed one case's Ehrlich–Schwoebel barriers by more, from +0.09 to -0.06 eV by a hop, and from -0.07 to -0.16 by exchange. Wider terraces weren't tried. "], "meanings": "An adsorption energy is from the clean slab and the free atom, and is negative where the atom binds. The terrace's hop runs along the step, between the first and second rows behind the edge's own. A barrier for descending counts from the lowest site at the brink, or from the terrace's if the brink has none. An Ehrlich–Schwoebel barrier is the descent's saddle less that of the terrace's hop. In an exchange the adatom takes the place of an atom of the edge, and pushes it out to the step's foot. Exchange on the terrace and along the foot isn't covered, though on some (100) faces it is the terrace's easier move.", "doubts": ["Some of these results are doubtful; see the notes after them."], "energies_eV": {"barrier for hopping on the terrace": {"RPBE": 0.102, "r²SCAN+rVV10": 0.141}, "barrier for hopping along the step's foot": {"RPBE": 0.225, "r²SCAN+rVV10": 0.203}, "barrier for descending by a hop": {"RPBE": 1.072, "r²SCAN+rVV10": 1.073}, "Ehrlich–Schwoebel barrier, by a hop": {"RPBE": 1.088}, "barrier for descending by exchange": {"RPBE": 0.113, "r²SCAN+rVV10": 0.166}, "Ehrlich–Schwoebel barrier, by exchange": {"RPBE": 0.129}, "energy at the step's foot, from the terrace": {"RPBE": -0.875}, "adsorption energy at the step's foot": {"RPBE": -6.718, "r²SCAN+rVV10": -7.435}, "adsorption energy in the rearranged structure": {"RPBE": -6.771}}, "rates_per_second": {"about": "At 25, 100, 250 and 400 °C, for crossing one copy of that saddle from the site that its barrier counts from, by transition-state theory with no tunnelling or recrossing. Every method takes RPBE's prefactors, which treat the adatom alone, on a held slab, as a quantum harmonic oscillator. The prefactors haven't been checked against measurements, and an error of 0.1 eV in a barrier changes a rate 49-fold at 25 °C and 5.6-fold at 400 °C.", "hopping on the terrace": {"prefactor": "1.6e12, 1.6e12, 1.6e12, 1.6e12 (from vibrations of 1.9, 2.1 and 4.8 THz at the site, and 2.4 and 4.8 THz across the saddle)", "RPBE": "3.0e10, 6.7e10, 1.7e11, 2.8e11", "r²SCAN+rVV10": "6.7e9, 2.0e10, 7.0e10, 1.4e11"}, "hopping along the step's foot": {"prefactor": "1.2e12, 1.2e12, 1.2e12, 1.2e12 (from vibrations of 1.6, 2.5 and 4.0 THz at the site, and 3.4 and 4.0 THz across the saddle)", "RPBE": "1.9e8, 1.1e9, 8.1e9, 2.5e10", "r²SCAN+rVV10": "4.4e8, 2.2e9, 1.3e10, 3.6e10"}, "descending by a hop": {"prefactor": "1.4e12, 1.4e12, 1.4e12, 1.4e12 (from vibrations of 1.7, 2.2 and 4.7 THz at the site, and 2.9 and 4.4 THz across the saddle)", "RPBE": "1.1e-6, 4.6e-3, 6.5e1, 1.3e4", "r²SCAN+rVV10": "1.0e-6, 4.5e-3, 6.4e1, 1.3e4"}, "descending by exchange": {"prefactor": "1.6e12, 1.6e12, 1.6e12, 1.6e12 (assumed to be that for hopping on the terrace, so these rates may be tenfold off or more)", "RPBE": "2.0e10, 4.8e10, 1.3e11, 2.3e11", "r²SCAN+rVV10": "2.5e9, 9.2e9, 4.0e10, 9.2e10"}}, "sites_and_saddles_in_RPBE": {"terrace site": {"nearest_neighbours_A": "2 Ni at 2.34, 1 Ni at 2.36", "distance_beyond_the_edge's_row_A": -3.62, "height_over_the_edge's_row_A": 1.86, "most_displaced_atom_of_the_slab": "Ni, by 0.09 Å", "adatom's_Bader_charge_e": 1.1, "adatom's_Hirshfeld_moment_muB_along_the_top_layer's": -0.17, "change_in_the_work_function_eV": -0.87, "atoms_around_the_adatom_A": "Hf 0.00 0.00 0.00; Ni -1.33 -0.37 -1.89; Ni 1.33 -0.37 -1.89; Ni 0.00 1.84 -1.47; Ni 0.00 -2.45 -2.19; Ni -2.50 1.77 -1.46; Ni 2.51 1.78 -1.46; Ni 0.00 0.75 -3.77; Ni -2.52 -2.48 -2.23; Ni 2.53 -2.48 -2.23"}, "saddle on the terrace": {"energy_over_the_terrace_site_eV": 0.102, "nearest_neighbours_A": "1 Ni at 2.30, 1 Ni at 2.31, 1 Ni at 2.51", "distance_beyond_the_edge's_row_A": -3.07, "height_over_the_edge's_row_A": 1.86, "most_displaced_atom_of_the_slab": "Ni, by 0.14 Å", "adatom's_Bader_charge_e": 1.1, "adatom's_Hirshfeld_moment_muB_along_the_top_layer's": -0.2, "change_in_the_work_function_eV": -0.88, "adatom's_rough_share_of_the_motion_along_the_path": 0.87, "atoms_around_the_adatom_A": "Hf 0.00 0.00 0.00; Ni -0.45 -0.95 -2.05; Ni 0.92 1.34 -1.63; Ni -1.62 1.21 -1.48; Ni 2.07 -0.87 -1.87; Ni -0.39 3.36 -1.28; Ni -2.93 -0.88 -1.95; Ni 0.85 -3.02 -2.34; Ni 3.39 1.26 -1.59; Ni 0.86 0.21 -3.87; Ni -1.67 -3.04 -2.35"}, "site at the brink": {"energy_over_the_terrace_site_eV": 0.118, "nearest_neighbours_A": "2 Ni at 2.33, 1 Ni at 2.39", "distance_beyond_the_edge's_row_A": -1.53, "height_over_the_edge's_row_A": 1.83, "most_displaced_atom_of_the_slab": "Ni, by 0.10 Å", "adatom's_Bader_charge_e": 1.07, "adatom's_Hirshfeld_moment_muB_along_the_top_layer's": -0.18, "change_in_the_work_function_eV": -0.87, "atoms_around_the_adatom_A": "Hf 0.00 0.00 0.00; Ni -1.34 -0.30 -1.88; Ni 1.35 -0.30 -1.87; Ni 0.00 1.88 -1.48; Ni 0.00 -2.38 -2.15; Ni -2.49 1.82 -1.49; Ni 2.50 1.82 -1.49; Ni 0.00 0.85 -3.74; Ni -2.53 -2.41 -2.20; Ni 2.53 -2.41 -2.20"}, "saddle of the descent by a hop": {"energy_over_the_terrace_site_eV": 1.19, "nearest_neighbours_A": "2 Ni at 2.24", "distance_beyond_the_edge's_row_A": 0.83, "height_over_the_edge's_row_A": 1.51, "most_displaced_atom_of_the_slab": "Ni, by 0.14 Å", "adatom's_Bader_charge_e": 0.93, "adatom's_Hirshfeld_moment_muB_along_the_top_layer's": -0.16, "change_in_the_work_function_eV": -0.8, "adatom's_rough_share_of_the_motion_along_the_path": 0.93, "atoms_around_the_adatom_A": "Hf 0.00 0.00 0.00; Ni -1.40 -0.56 -1.66; Ni 1.40 -0.56 -1.66; Ni 0.00 -2.60 -1.87; Ni 0.00 0.64 -3.33; Ni -2.54 -2.68 -1.93; Ni 2.54 -2.68 -1.93; Ni -3.80 -0.55 -1.62; Ni 3.80 -0.55 -1.62"}, "saddle of the descent by exchange": {"energy_over_the_terrace_site_eV": 0.231, "nearest_neighbours_A": "1 Ni at 2.32, 2 Ni at 2.38", "distance_beyond_the_edge's_row_A": -0.93, "height_over_the_edge's_row_A": 1.59, "most_displaced_atom_of_the_slab": "Ni, by 0.72 Å", "adatom's_Bader_charge_e": 1.11, "adatom's_Hirshfeld_moment_muB_along_the_top_layer's": -0.2, "change_in_the_work_function_eV": -0.76, "adatom's_rough_share_of_the_motion_along_the_path": 0.27, "atoms_around_the_adatom_A": "Hf 0.00 0.00 0.00; Ni 0.00 1.90 -1.33; Ni -1.32 -0.97 -1.73; Ni 1.32 -0.97 -1.73; Ni -2.39 1.17 -1.36; Ni 2.39 1.17 -1.36; Ni 0.00 0.24 -3.50; Ni 0.00 -3.05 -2.08"}, "site at the step's foot": {"energy_over_the_terrace_site_eV": -0.875, "nearest_neighbours_A": "3 Ni at 2.47, 2 Ni at 2.57", "distance_beyond_the_edge's_row_A": 2.28, "height_over_the_edge's_row_A": 0.02, "most_displaced_atom_of_the_slab": "Ni, by 0.07 Å", "adatom's_Bader_charge_e": 1.25, "adatom's_Hirshfeld_moment_muB_along_the_top_layer's": -0.25, "change_in_the_work_function_eV": -0.44, "atoms_around_the_adatom_A": "Hf 0.00 0.00 0.00; Ni 0.00 -1.08 -2.22; Ni -1.27 1.09 -1.81; Ni 1.28 1.09 -1.81; Ni -1.25 -2.22 -0.37; Ni 1.25 -2.22 -0.37; Ni -2.51 -1.04 -2.12; Ni 2.51 -1.04 -2.12; Ni 0.00 3.19 -1.43"}, "saddle along the step's foot": {"energy_over_the_terrace_site_eV": -0.651, "nearest_neighbours_A": "1 Ni at 2.31, 1 Ni at 2.35, 2 Ni at 2.58", "distance_beyond_the_edge's_row_A": 2.18, "height_over_the_edge's_row_A": -0.03, "most_displaced_atom_of_the_slab": "Ni, by 0.21 Å", "adatom's_Bader_charge_e": 1.25, "adatom's_Hirshfeld_moment_muB_along_the_top_layer's": -0.2, "change_in_the_work_function_eV": -0.43, "adatom's_rough_share_of_the_motion_along_the_path": 0.88, "atoms_around_the_adatom_A": "Hf 0.00 0.00 0.00; Ni 0.00 1.30 -1.90; Ni 0.00 -2.34 -0.25; Ni -1.26 -0.96 -2.04; Ni 1.26 -0.96 -2.04; Ni -2.49 1.15 -1.69; Ni 2.49 1.15 -1.69; Ni -2.48 -2.14 -0.29; Ni 2.48 -2.14 -0.29; Ni -1.27 3.30 -1.37; Ni 1.27 3.30 -1.37; Ni 0.00 0.06 -4.04; Ni 0.00 -3.17 -2.54"}, "rearranged structure": {"energy_over_the_terrace_site_eV": -0.928, "nearest_neighbours_A": "1 Ni at 2.56, 1 Ni at 2.59, 1 Ni at 2.60, 1 Ni at 2.61, 1 Ni at 2.62, 1 Ni at 2.67, 1 Ni at 2.69, 1 Ni at 2.71", "distance_beyond_the_edge's_row_A": 0.26, "height_over_the_edge's_row_A": 0.21, "most_displaced_atom_of_the_slab": "Ni, by 2.75 Å, with its neighbours 1 Ni at 2.36, 1 Ni at 2.40, 1 Ni at 2.41, 1 Ni at 2.57, 1 Hf at 2.59 Å", "adatom's_Bader_charge_e": 1.4, "adatom's_Hirshfeld_moment_muB_along_the_top_layer's": -0.25, "change_in_the_work_function_eV": -0.24, "atoms_around_the_adatom_A": "Hf 0.00 0.00 0.00; Ni -1.25 0.96 -2.01; Ni 1.69 1.95 0.11; Ni -2.58 -0.23 -0.26; Ni 1.32 0.95 -2.04; Ni 2.60 -0.25 -0.21; Ni 0.04 -1.20 -2.38; Ni -1.24 -2.32 -0.55; Ni 1.29 -2.31 -0.55; Ni 0.06 3.04 -1.55; Ni -2.47 -1.22 -2.43; Ni 2.55 -1.22 -2.42"}}, "clean_surface": {"work_function_eV": {"RPBE": 4.65, "r²SCAN+rVV10": 4.72}, "largest_Hirshfeld_moment_of_an_atom_muB": {"RPBE": 0.78, "r²SCAN+rVV10": 0.9}}, "free_atom": {"moment_muB": {"RPBE": 2.0, "r²SCAN+rVV10": 2.0}}, "notes_on_the_results": {"doubts": ["The search met a structure in which the atom has gone beneath the surface, or displaced or reacted with its atoms, and which is 0.05 eV lower in RPBE. So any barriers are those of a metastable adatom. In RPBE that structure is the exchange's end."]}, "run_times": ["r²SCAN+rVV10 relaxation of a bulk metal in the DFT code (1 atoms): 9 s on 8 vCPUs (AMD EPYC).", "r²SCAN+rVV10 relaxation of a clean slab (96 atoms): 1,199 s on 16 vCPUs (AMD EPYC).", "RPBE relaxation of a bulk metal in the DFT code (1 atoms): 8 s on 8 vCPUs (AMD EPYC).", "RPBE relaxation of a clean slab, 2 runs (96 atoms): 97 to 498 s each on 16 vCPUs (AMD EPYC).", "search for sites and paths on the learned potential PET-OMat-S v1.0.0 (97 atoms): 112 s on 8 vCPUs (Intel Xeon).", "RPBE single points that steer the search in the DFT code, 6 runs (97 atoms): 17 to 37 s each on one H100.", "search for sites and paths on the learned potential PET-OMat-S v1.0.0, corrected to the DFT points so far, 3 runs (97 atoms): 137 to 299 s each on 8 vCPUs (AMD EPYC, Intel Xeon).", "RPBE points that settle a minimum, and its search for lower states, in the DFT code, 4 runs (97 atoms): 36 to 43 s each on one H100.", "RPBE points that settle a saddle, and its search for lower states, in the DFT code, 4 runs (97 atoms): 47 to 56 s each on one H100.", "RPBE single point of a clean slab, with the search for lower states, in the DFT code (96 atoms): 333 s on 16 vCPUs (AMD EPYC).", "RPBE states of a free atom in the DFT code (1 atoms): 27 s on 8 vCPUs (AMD EPYC).", "RPBE single points for the adatom's vibrations in the DFT code, 6 runs (97 atoms): 34 to 47 s each on one H100.", "r²SCAN+rVV10 single point of a clean slab, with the search for lower states, in the DFT code (96 atoms): 935 s on 16 vCPUs (AMD EPYC).", "r²SCAN+rVV10 states of a free atom in the DFT code (1 atoms): 101 s on 8 vCPUs (AMD EPYC).", "r²SCAN+rVV10 points that settle a minimum, and its search for lower states, in the DFT code, 3 runs (97 atoms): 70 to 90 s each on one H100.", "r²SCAN+rVV10 points that settle a saddle, and its search for lower states, in the DFT code, 4 runs (97 atoms): 97 to 127 s each on one H100."]}